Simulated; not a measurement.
{"formula": "Li4TbY3S8", "space_group": "R-3m", "property": "effective masses", "method": {"name": "r²SCAN without spin–orbit coupling or phonons, as the bare bands' conductivity masses, averaged over each edge's carriers at 300 K", "program": "Our DFT code and BoltzTraP2 26.3.1", "known_error": "We have no test with 4f electrons in the core, and in our tests against HSE06 with spin–orbit coupling, r²SCAN's mean masses were 8% off for the electrons of 12 semiconductors and 13% off for the holes of nine, which were mostly too light."}, "notes": ["A carrier's mass is the harmonic mean over directions.", "The distance to the next band is the least at one k-point, among the states within 0.1 eV of the edge.", "Real 4f levels, which are left out, can lie within the gap, and then take the place of a band edge.", "The calculated cell is nearly 4 copies of a smaller one. That folds the bands, so the next band can be the same one, brought from another wavevector.", "The remaining notes are on the crystal's structure and ground state.", "Tb is calculated as trivalent, with its 4f electrons held in the core, so their moment and levels are left out. Its PAW file is pslibrary's, regenerated with an added f projector that was set by agreement with VASP.", "The gap in r²SCAN is usually too narrow, but the 4f levels that are left out, above all Pr's and Tb's, can really lie inside a wide gap, and make the real one narrower still."], "values": {"electron_mass_mₑ": 0.49, "electron_masses_by_direction_mₑ": {"in the ab plane": 0.46, "along c": 0.57}, "electron_density_of_states_mass_mₑ": 1.2, "effective_density_of_conduction_states_at_300_K_per_cm3": 3.4e+19, "distance_to_the_next_conduction_band_eV": 0.0, "hole_mass_mₑ": 0.97, "hole_masses_by_direction_mₑ": {"in the ab plane": 2.3, "along c": 0.45}, "hole_density_of_states_mass_mₑ": 2.7, "effective_density_of_valence_states_at_300_K_per_cm3": 1.1e+20, "distance_to_the_next_valence_band_eV": 0.07}, "structure": {"cell": {"a": 7.826, "c": 18.527}, "sites": [["Li", "3a", 0, 0, 0], ["Li", "9e", 0.5, 0, 0], ["Tb", "3b", 0, 0, 0.5], ["Y", "9d", 0.5, 0, 0.5], ["S", "6c", 0, 0, 0.2499], ["S", "18h", 0.1662, 0.8338, 0.0833]], "relaxed_in": "r²SCAN", "starting_structure": "a calculated one from the Alexandria database"}, "ground_state": {"method": "r²SCAN", "program": "our DFT code", "energy_above_hull_meV_per_atom": 0, "magnetic_order_without_4f_moments": "none"}, "notes_on_the_results": {"notes": ["Three bands meet at the conduction bottom, to within 5 meV."]}, "run_times": {"this_property": ["Our DFT code, r²SCAN single point with band energies, 2 runs (16 atoms, 3×3×3 k-mesh): 13 s (bands at 1 k-point) and 22 s (bands at 28 k-points) on 4 vCPUs (Intel Xeon).", "Our DFT code, r²SCAN single point with band energies, 5 runs (16 atoms, 3×3×3 k-mesh): from 12 s (bands at 320 k-points) to 23 s (bands at 253 k-points) on 16 vCPUs, summing to 83 s.", "BoltzTraP2, band interpolation and Boltzmann transport (16 atoms, 6 bands, 568 irreducible k-points): 16 s on 4 vCPUs (Intel Xeon).", "Together these used 26 vCPU-minutes."]}}